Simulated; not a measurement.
{"formula": "RaAl2As2O7", "space_group": "R32", "property": "refractive index and optical absorption", "method": {"name": "r²SCAN by independent particles, moved to HSE06's gap, without excitons, local fields, phonons or spin–orbit coupling", "program": "dft", "known_error": "In our tests on 54 crystals with direct gaps over 1.2 eV, it missed the refractive index measured below the gap by 3% on average, while Abbe numbers were about a quarter too high, and absorption near the edge was often only half the measured."}, "notes": ["Coordinates of k are in the reciprocal axes of the conventional cell.", "The remaining notes are on the crystal's structure and ground state.", "Nearly all the compounds of Ra from which the hull is built are copies of like elements' compounds, so a missing competing phase is likelier than usual.", "The gap in r²SCAN is typically 20 to 30% too narrow, by our tests."], "structure": {"cell": {"a": 5.357, "c": 24.45}, "sites": [["Ra", "3a", 0, 0, 0], ["Al", "6c", 0, 0, 0.4308], ["As", "6c", 0, 0, 0.2274], ["O", "3b", 0, 0, 0.5], ["O", "18f", 0.0108, 0.4504, 0.9314]], "relaxed_in": "r²SCAN", "starting_structure": "a guess, made by putting other elements into another crystal's structure, with its cell estimated from like compounds, by learned potentials and a fit to DFT's volumes"}, "values": {"refractive_index_at_long_wavelengths": 1.71, "electronic_permittivity": 2.94, "refractive_index_at_589_nm": 1.74, "refractive_index_at_589_nm_by_polarisation": {"across c": 1.76, "along c": 1.7}, "birefringence_at_long_wavelengths": 0.059, "birefringence_at_589_nm": 0.065, "abbe_number": 40, "onset_of_direct_absorption_at_1_per_μm_eV": 5.78, "onset_above_band_gap_eV": 0.04, "onset_of_direct_absorption_at_10_per_μm_eV": 5.8, "direct_absorption_at_589_nm_per_μm": 0, "efficiency_of_an_ideal_solar_cell_0.5_μm_thick_by_direct_absorption_percent": 0.0}, "ground_state": {"method": "r²SCAN", "program": "dft", "energy_above_hull_meV_per_atom": 0, "magnetic_order": "none"}, "notes_on_the_results": {"notes": ["Every transition is moved up by 0.85 eV, which makes the least direct gap 5.78 eV, as in HSE06. The band gap in HSE06 is 5.74 eV, and without phonons nothing is absorbed between the two.", "The transition across r²SCAN's least direct gap, at a point near k = (0.25, 0.38, 1), is weak: its Kane energy 2|p|²/m is 0.84 eV, as a mean over polarisations (1.3 across c and 0.00 along c). The first transition at that point whose mean Kane energy is 1 eV or more lies 0.04 eV higher. But absorption is strong just above that gap, so the transition across the least direct gap doesn't describe the edge.", "The polarisations' onsets lie close together: their spread, from where one reaches 1 per μm to where all do, is 0.02 eV.", "Up to 13 eV, the mean ε₂, smoothed by 0.1 eV, has 6 peaks, of which the lowest in energy and the most prominent are 2.2 at 6.0 eV, 2.9 at 6.7 eV, 3.1 at 10.6 eV and 3.0 at 12.2 eV.", "The onsets share the error of HSE06's gap. In our tests on crystals other than halides to which it gave 4 to 6 eV, HSE06 missed 14 measured band gaps by 0.4 eV on average, nearly always too narrow, and 28 edges of absorption by as much, either way."]}, "run_times": {"this_property": ["HSE06 single point with band energies (12 atoms, 36 k-points, bands at 4 k-points): 30 s on 16 vCPUs (Intel Xeon).", "r²SCAN single point with independent-particle optics, 2 runs (12 atoms, 108 k-points): 15 s (1 k-point for the optics, 31 empty bands) and 6.7 min (47 empty bands, k·p interpolation between the k-points) on 4 vCPUs (AMD EPYC).", "Together these used 36 vCPU-minutes."]}}